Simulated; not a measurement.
{"formula": "Ta5Ru6Zn", "space_group": "Cmmm", "property": "relaxed structure and formation energy", "method": {"name": "r²SCAN", "program": "dft", "known_error": "On alloys and other crystals with few anions or none in our tests, it missed measured formation enthalpies by 0.05 eV per atom and volumes by 1.5% on average. Its competing phases and elements may have used any of our builds. Put on one zero, their energies agreed within 0.13 meV per atom in nine of ten, but about one magnetic run in fifty ended in another state."}, "notes": ["A learned potential took the relaxation's first steps, and DFT finished it. No distortion of lower symmetry was looked for, except any that an order of spins or orbitals brings, so the crystal may be unstable against one.", "The values with spin–orbit coupling rest on a further run, with no atom moved. All the others leave it out.", "The hull is built from a list of measured and predicted phases of these elements, in the same method. Most of those were relaxed by a learned potential and then loosely by DFT, which in a few left the potential's cell as it was.", "In our tests the cohesive energies of 22 transition metals missed by 0.4 eV per atom on average, and a compound carries its elements' errors in proportion.", "The states at the Fermi level are averaged over about 0.1 eV.", "A label such as Ta1 counts that element's sites, in the structure's order.", "The formation energy is relative to bcc Ta, hcp Ru and hcp Zn.", "Our list of phases has no other structure of this formula, so none was compared."], "values": {"formation_energy_eV_per_atom": -0.421, "energy_above_hull_meV_per_atom": 31, "cohesive_energy_eV_per_atom": 7.01, "band_gap_eV": 0.0, "states_at_fermi_level_per_eV_per_atom": 0.83, "unenhanced_sommerfeld_coefficient_mJ_per_K2_per_mol_of_atoms": 1.96, "density_g_per_cm3": 14.28, "volume_Å3_per_atom": 15.28, "magnetic_order": "none", "formation_energy_with_spin_orbit_eV_per_atom": -0.43, "band_gap_with_spin_orbit_eV": 0.0, "states_at_fermi_level_with_spin_orbit_per_eV_per_atom": 0.82, "dimensions_of_bonding": 3, "is_polar": false, "nearest_neighbours_Å": {"Ta–Ru": 2.64, "Ru–Zn": 2.69}, "neighbours": {"Ta1": "8 Ru (4 at 2.72 and 4 at 2.75 Å), 4 Ta at 3.09 Å and 2 Zn at 3.21 Å", "Ta2": "8 Ru (4 at 2.72 and 4 at 2.74 Å) and 6 Ta (2 at 3.08, 2 at 3.09 and 2 at 3.21 Å)", "Ta3": "8 Ru (2 at 2.64, 4 at 2.68 and 2 at 2.73 Å), 2 Zn at 3.04 Å and 4 Ta (2 at 3.19 and 2 at 3.21 Å)", "Ru1": "6 Ta (2 at 2.64 and 4 at 2.72 Å), 2 Zn at 2.70 Å and 6 Ru (4 at 3.10, 1 at 3.17 and 1 at 3.24 Å)", "Ru2": "7 Ta at 2.68 to 2.75 Å, 1 Zn at 2.69 Å and 5 Ru (2 at 3.06, 2 at 3.10 and 1 at 3.11 Å)", "Zn": "8 Ru (4 at 2.69 and 4 at 2.70 Å) and 6 Ta (4 at 3.04 and 2 at 3.21 Å)"}, "lowest_mixture_of_other_formulas": [{"formula": "Ta3Ru4Zn", "space_group": "P4/mmm", "share_of_atoms": 0.667, "formation_energy_eV_per_atom": -0.464, "structure_is_by_analogy": true}, {"formula": "TaRu", "space_group": "P2/m", "share_of_atoms": 0.333, "formation_energy_eV_per_atom": -0.429, "structure_is_from": "our own calculations"}], "energy_above_that_mixture_meV_per_atom": 31}, "structure": {"cell": {"a": 4.366, "b": 13.1, "c": 6.41}, "sites": [["Ta", "2a", 0, 0, 0], ["Ta", "4i", 0, 0.3328, 0], ["Ta", "4j", 0, 0.339, 0.5], ["Ru", "4l", 0, 0.5, 0.2525], ["Ru", "8n", 0, 0.168, 0.2578], ["Zn", "2d", 0, 0, 0.5]], "relaxed_in": "r²SCAN", "before_relaxation": {"source": "a calculated one from the Alexandria database", "space_group": "Cmmm", "cell": {"a": 4.37, "b": 13.107, "c": 6.549}, "sites": [["Ta", "2a", 0, 0, 0], ["Ta", "4i", 0, 0.333, 0], ["Ta", "4j", 0, 0.3393, 0.5], ["Ru", "4l", 0, 0.5, 0.2522], ["Ru", "8n", 0, 0.1681, 0.2576], ["Zn", "2d", 0, 0, 0.5]]}}, "notes_on_the_results": {"notes": ["The relaxed crystal is itself among the listed phases, one from Alexandria.", "No lower state came from starting with parallel or opposed spins."]}, "run_times": {"relaxation_and_ground_state": ["The learned potential PET-MAD, first guess at the structure, which DFT may not use (12 atoms): 8 s on 4 vCPUs (AMD EPYC).", "r²SCAN single point, 17 runs (12 atoms): from 9 s (192 k-points, light settings) to 42 s (200 k-points, spin-polarised, light settings) on 4 vCPUs (AMD EPYC), summing to 8.6 min.", "r²SCAN single point, 4 runs (spin-polarised, light settings): from 12 s (12 atoms, 200 k-points) to 82 s (24 atoms, 96 k-points) on 16 vCPUs (AMD EPYC), summing to 2.6 min.", "r²SCAN relaxation, 2 runs (12 atoms): 14 s (192 k-points, 7 steps) and 21 s (480 k-points, 5 steps) on 16 vCPUs (AMD EPYC).", "r²SCAN single point with band energies (12 atoms, 240 k-points, bands at 214 k-points): 13 s on 16 vCPUs (AMD EPYC).", "r²SCAN single point with density of states (12 atoms, 144 k-points, 1,152-point k-mesh for the density of states): 10 s on 16 vCPUs (AMD EPYC).", "r²SCAN+SOC single point with density of states (12 atoms, 144 k-points, 1,152-point k-mesh for the density of states): 38 s on 16 vCPUs (AMD EPYC).", "Together these used 1.7 vCPU-hours."]}}